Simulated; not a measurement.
{"what": "The least recoil energy that knocks Cl off a surface, as in sputtering and in the ion step of plasma atomic layer etching", "surface": "a rearranged form of amorphous InGaZnO₄ with OH, then modified (added HCl: 4 in the cell, or 3.4 per nm²)", "kick": "It's given to the Cl atom, along the outward normal.", "series": "Other records change the material, its ending, the modifier, its coverage, the kicked atoms or the angle.", "method": "Born–Oppenheimer molecular dynamics in plane-wave PAW DFT, with r²SCAN in VASP, a cutoff of 400 eV and no dipole correction. It has Γ alone, Gaussian smearing of 0.08 eV, whose free energy it follows, and the PAW files Cl, Ga_d, H, In_d, O and Zn.", "search": "The kicked atoms are given one common velocity, and the rest start still, at 0 K. Velocity Verlet moves them on VASP's forces, with no thermostat and a time step that keeps each move under about 0.1 Å. As bonds stretch, the electrons are solved again from spin-polarised starts, and a lower state is taken. A trial near the threshold then goes back to about where that state became the lower. The energy that it still gains is added to the outward motion of the kicked atoms and their ligands. A trial ends once the leading atom has turned back, or has come clear, with whatever it carries, by 2.5 Å more than the covalent radii's sum and at least 4 Å, or by 0.8 Å less once it's over the whole slab and pulled by under 0.2 eV/Å. One that does neither in 1.6 ps or 700 steps, or that nears the slab's next image, counts as not leaving. One that is clear counts as leaving if it has energy to spare. That is its kinetic energy along the normal, less the binding that remains and the numerical drift of the total energy, of which a hot molecule, or one with atoms that weren't kicked, is charged only its rise's share. The binding comes from the slab and the fragment calculated apart, each neutral and as it stands. Kicks are tried until one that takes it off and one that doesn't lie within 6%. That assumes that a stronger kick never does less, which can fail where the atom runs into others or can take them with it. Where that seemed likely, a weaker kick was tried too.", "limits": "This is one site and one direction, and counts only the first flight. What leaves is taken to be neutral, and the electrons stay in their lowest state that was found. Their total spin is free to change, which a real flight may be too quick for, and would then cost more. There are no vibrations, which would spread the threshold, and no spin–orbit coupling, which would lower it for a heavy open-shell atom. It isn't the ion energy at which sputtering begins, since an ion passes on only part of its energy, and that has to be turned outwards.", "check_against_measurements": "Three thresholds in r²SCAN were checked against electron-beam damage. A threshold's largest part is the energy to free an atom, which was checked by 24 elements' cohesive energies, without zero-point or spin–orbit terms. In r²SCAN those are a mean of 0.36 eV (6%) off, and the differences between elements 0.51 eV (25%), of which 94% have the right sign. The three thresholds meet the marks that were set beforehand, and those differences miss theirs, of 20%. Neither check has a surface of this sort, so it's unchecked.", "slab": "Ga₁₂In₁₂Zn₁₂Cl₄H₁₈O₅₅, over 116 Å². The slab was cut from a glass that the learned potential PET-MAD-S 1.6 quenched from the melt, and that r²SCAN+rVV10 relaxed to zero stress. Its lower part is held, and carries three split water molecules. That potential placed the water, and annealed the slab, and r²SCAN+rVV10 then chose among several forms. This is one patch of 1.2 nm² of one glass, whose sites differ from each other and from other patches'. All that, and any count in its name, describes the surface as it was first made. A further search with nothing added, on learned potentials and then in DFT, found a rearranged form, which is the start here. Its energy against the first, in eV a cell, is -0.44 in r²SCAN+rVV10, -0.20 in RPBE and -0.43 in rev-vdW-DF2. Back bonds broken: 3 Ga–O, 2 In–O and 1 Zn–O. New ones: 2 In–O, 1 Ga–O and 1 Zn–O. A real surface needn't have this form. The modified layer is the lowest, in r²SCAN+rVV10 in our DFT code, of those that learned potentials proposed after 5,724 trial structures. A plasma leaves a layer that is less ordered, and often thicker. Its lattice is r²SCAN+rVV10's, from our DFT code. Its free atoms were relaxed in r²SCAN in VASP, to a largest force of 0.03 eV/Å.", "threshold_in_r²SCAN": {"eV": 5.56, "between_eV": [5.361, 5.656], "found": "where the spare energy vanishes, by interpolation", "the_Cl_leaves_just_above_it_as": "Cl", "ratio_to_the_frozen_removal_energy": 1.22}, "doubts": ["Some of these results are doubtful; see the notes after them."], "the_kicked_atoms": {"about": "In r²SCAN, before the kick. Bonds are judged by distance, up to 1.25 times the covalent radii's sum, but none is counted between a compound's cations, and only one for an H on a non-metal. Bader's charges scatter by about 0.1 e between like atoms.", "kicked_mass_Da": 35.5, "depth_of_the_Cl_under_the_highest_atom_Å": 0.0, "bonds_to_the_rest_Å": {"Cl–Zn": [2.18]}, "Bader_charges_e": {"the_kicked_Cl": -0.66, "mean_of_the_atoms_that_hold_it": {"Zn": 1.24}}, "the_slab's_gap_on_these_k_points_eV": 2.31}, "frozen_removal_energy": {"about": "The energy to take the kicked atoms far away with every atom frozen, theirs and the slab's, as single points on the r²SCAN structure. The slab and the free atoms are each neutral, and each the lowest that a few starting spins led to. The other methods start from r²SCAN's electronic states, and only rVV10 has long-range dispersion. Nothing relaxes, so it's more than a desorption energy.", "eV": {"r²SCAN": 4.54, "r²SCAN+rVV10": 4.63, "PBEsol": 4.54, "RPBE": 4.09, "HSE06": 4.6}, "the_methods": "agree that it costs energy", "spread_eV": 0.54, "spread_%_of_r²SCAN's": 11.9, "moments_in_r²SCAN_μB": {"free Cl": 1, "the slab that is left": 0.99}}, "trials_in_r²SCAN": [{"kick_eV": 5.361, "outcome": "Cl comes clear, but would fall back", "after_fs": 124, "steps_calculated": 83, "highest_rise_Å": 4.05, "kinetic_energy_along_the_normal_eV": 0.64, "binding_that_remains_eV": 0.9, "spare_eV": -0.29, "gained_by_changes_of_spin_state_eV": 0.01, "drift_of_the_total_energy_%_of_the_kick": 0.6}, {"kick_eV": 5.656, "outcome": "Cl leaves", "after_fs": 109, "steps_calculated": 73, "highest_rise_Å": 3.99, "kinetic_energy_along_the_normal_eV": 1.06, "binding_that_remains_eV": 0.89, "spare_eV": 0.14, "gained_by_changes_of_spin_state_eV": 0.01, "drift_of_the_total_energy_%_of_the_kick": 0.5}, {"kick_eV": 6.663, "outcome": "Cl leaves", "after_fs": 84, "steps_calculated": 56, "highest_rise_Å": 3.83, "kinetic_energy_along_the_normal_eV": 2.33, "binding_that_remains_eV": 0.88, "spare_eV": 1.41, "gained_by_changes_of_spin_state_eV": 0.01, "drift_of_the_total_energy_%_of_the_kick": 0.6}], "the_slowest_flight_that_left": {"about": "In r²SCAN, after the kick of 5.656 eV. The rise, the kinetic energy and the pull are along the normal, for the centre of mass of the kicked atoms with any ligands that hung on them, less any that have broken away. Their moment is that within the PAW spheres, which hold only part of it.", "columns": ["fs", "rise_Å", "kinetic_energy_eV", "the_cell's_potential_energy_eV", "pull_back_eV_per_Å", "moment_μB"], "rows": [[10.3, 0.56, 5.18, 0.46, 1.48, 0.0], [19.3, 1.02, 4.41, 1.15, 1.79, 0.0], [29.8, 1.51, 3.54, 1.89, 1.71, 0.0], [41.8, 2.0, 2.74, 2.54, 1.48, 0.0], [56.8, 2.54, 2.04, 3.12, 1.14, 0.0], [71.8, 3.01, 1.57, 3.52, 0.85, 0.0], [89.8, 3.51, 1.25, 3.79, 0.54, 0.24]], "hardest_pull_eV_per_Å": 1.81, "at_a_rise_of_Å": 1.1, "as_Cl_comes_clear": {"angle_from_the_normal_deg": 32, "kinetic_energy_of_its_sideways_motion_eV": 0.41, "kinetic_energy_of_the_slab_eV": 0.35, "largest_move_of_an_atom_of_the_slab_Å": 0.44}}, "least_energy_of_a_particle_that_could_give_the_kick": {"about": "By the kinematics of one elastic head-on collision, from the r²SCAN threshold. They hold only for one direct hit from behind the atom, as by an electron that has crossed a thin foil, and aren't thresholds for a plasma's ions.", "an_ion_eV": {"He": 15.2, "Ne": 6.01, "Ar": 5.58, "Kr": 6.65, "Xe": 8.3}, "an_electron_keV": 83.1}, "tests_of_the_method": {"The frozen removal energy in r²SCAN on a shifted 2×2 mesh": {"eV": 4.71, "difference_eV": 0.17, "difference_%": 3.7}}, "structure": {"about": "In Å, with atoms counted from 0.", "cell": [[10.829, 0.0, 0.0], [0.318, 10.751, 0.0], [0.0, 0.0, 26.6]], "symbols": ["O", "O", "Zn", "Zn", "O", "In", "In", "O", "O", "O", "Zn", "O", "O", "In", "Ga", "Ga", "O", "O", "O", "O", "O", "Zn", "O", "In", "In", "O", "O", "O", "O", "In", "O", "In", "Zn", "O", "Ga", "Zn", "In", "O", "Zn", "O", "O", "H", "H", "O", "H", "H", "O", "H", "H", "In", "O", "O", "O", "O", "Ga", "O", "O", "Zn", "O", "O", "Ga", "O", "O", "O", "Ga", "Ga", "In", "Zn", "In", "In", "Ga", "O", "Ga", "O", "Zn", "O", "Ga", "O", "H", "O", "H", "O", "O", "O", "O", "H", "O", "O", "H", "Cl", "Cl", "H", "H", "H", "H", "Zn", "O", "O", "O", "Zn", "O", "O", "O", "Ga", "Ga", "O", "O", "H", "Cl", "H", "Cl", "H", "H"], "positions": [[8.868, 9.608, 3.05], [4.489, 2.702, 5.114], [3.717, 7.121, 3.902], [6.086, 3.032, 4.03], [6.423, 4.947, 3.963], [3.377, 4.463, 5.578], [2.622, 1.39, 5.402], [1.716, 3.176, 5.243], [3.888, 10.652, 4.162], [0.259, 7.92, 5.051], [0.766, 6.134, 4.088], [2.601, 5.678, 4.016], [10.501, 5.272, 5.447], [7.698, 0.346, 4.124], [4.83, 9.322, 5.173], [9.493, 8.29, 4.071], [5.386, 7.717, 4.442], [3.435, 8.628, 6.243], [8.09, 4.944, 6.619], [6.345, 10.305, 5.376], [8.415, 7.617, 5.45], [1.709, 9.127, 5.236], [9.246, 10.39, 5.787], [6.727, 6.307, 5.645], [10.23, 7.105, 6.838], [7.258, 2.042, 5.269], [2.184, 5.177, 7.183], [3.678, 0.929, 7.12], [9.913, 2.411, 6.734], [0.573, 3.853, 6.89], [4.987, 5.459, 6.582], [7.68, 9.351, 6.783], [4.381, 7.154, 7.381], [0.994, 0.127, 5.881], [10.218, 0.599, 6.681], [8.079, 2.971, 6.749], [5.629, 1.426, 6.6], [6.286, 7.765, 7.385], [2.419, 8.978, 7.968], [6.467, 2.804, 7.964], [10.09, 6.826, 2.95], [9.985, 6.903, 2.0], [9.552, 5.044, 5.396], [6.706, 1.677, 2.732], [6.159, 1.301, 2.038], [6.772, 5.285, 3.134], [2.513, 8.651, 3.381], [1.832, 8.44, 2.737], [3.297, 10.146, 3.561], [2.369, 5.48, 9.229], [0.564, 8.507, 7.834], [3.378, 7.436, 8.968], [10.364, 5.398, 8.198], [7.062, 5.673, 9.146], [10.217, 9.327, 9.001], [8.782, 8.268, 8.312], [6.539, 0.092, 8.087], [5.671, 4.581, 8.238], [2.455, 10.354, 9.306], [1.444, 2.344, 8.276], [2.815, 1.186, 8.712], [9.832, 0.358, 8.53], [4.073, 1.6, 10.087], [8.717, 3.078, 9.51], [8.67, 4.879, 8.676], [7.132, 7.542, 9.116], [7.121, 1.503, 9.547], [4.138, 8.257, 10.665], [1.478, 2.586, 12.396], [10.657, 2.223, 9.576], [4.561, 3.312, 10.776], [0.156, 1.172, 11.334], [7.943, 3.855, 11.484], [0.929, 3.86, 10.611], [1.633, 10.275, 11.126], [6.374, 3.023, 10.938], [0.1, 5.381, 11.538], [3.491, 3.504, 12.294], [3.535, 4.442, 12.56], [1.245, 6.518, 10.609], [1.673, 7.317, 11.055], [8.765, 2.536, 12.525], [13.253, 8.558, 11.664], [0.443, 4.397, 13.112], [2.732, 0.807, 11.983], [3.241, 0.453, 12.725], [4.108, 4.36, 9.368], [5.201, 9.5, 12.155], [3.944, 11.872, 10.921], [12.576, 7.773, 14.758], [1.118, 1.755, 14.66], [5.958, 9.742, 9.048], [0.581, 4.847, 13.956], [13.367, 8.37, 12.615], [9.336, 2.927, 13.205], [9.254, 0.527, 12.136], [7.738, 7.825, 10.88], [10.197, 6.985, 12.517], [7.619, 0.153, 11.102], [10.78, 8.383, 13.679], [5.894, 9.013, 9.73], [9.126, 5.239, 10.914], [10.564, 9.269, 10.794], [8.423, 6.689, 12.143], [6.919, 9.406, 11.46], [7.414, 5.216, 12.798], [10.006, -0.525, 13.591], [-0.208, 0.039, 14.099], [7.7, 8.441, 13.694], [5.173, 9.112, 13.042], [4.69, 6.305, 11.909], [10.469, 8.373, 11.185], [6.464, 5.445, 12.851]], "held_atoms": [0, 1, 2, 3, 4, 5, 6, 7, 8, 9, 10, 11, 12, 13, 14, 15, 16, 17, 18, 19, 20, 21, 22, 23, 24, 25, 26, 27, 28, 29, 30, 31, 32, 33, 34, 35, 36, 37, 38, 39, 40, 41, 42, 43, 44, 45, 46, 47, 48], "kicked_atoms": [89], "direction_of_the_kick": [0, 0, 1], "moves_of_over_0.2_Å_by_the_end_of_the_trial_at_5.656_eV": {"Cl 89": [-1.14, 0.33, 3.99], "H 92": [-0.16, -0.17, 0.09], "H 93": [0.29, 0.19, 0.04], "H 94": [-0.16, -0.05, 0.12], "O 97": [0.11, -0.09, 0.4], "Zn 99": [-0.08, -0.09, 0.37], "O 106": [0.41, -0.14, 0.02], "H 107": [0.27, -0.05, 0.08]}}, "notes_on_the_results": {"doubts": ["At 5.361 eV much binding remained where the trajectory stopped, 0.90 eV (17% of the kick). That usually means that the fragment still shares charge with the slab, which r²SCAN exaggerates. Any further loss to the slab is neglected.", "At 5.656 eV much binding remained where the trajectory stopped, 0.89 eV (16% of the kick). That usually means that the fragment still shares charge with the slab, which r²SCAN exaggerates. Any further loss to the slab is neglected."]}, "run_times": ["r²SCAN relaxation in VASP (113 atoms): 906 s on 32 vCPUs (AMD EPYC).", "single point in VASP (r²SCAN), 7 runs (112 to 113 atoms): 209 to 540 s each on 32 vCPUs (AMD EPYC, Intel Xeon).", "single points of a free atom or molecule in VASP, in several spin states (r²SCAN) (1 atoms): 31 s on 16 vCPUs (AMD EPYC).", "a leg of a r²SCAN trajectory in VASP, 8 runs (113 atoms): 1,209 to 6,263 s each on 32 vCPUs (AMD EPYC, Intel Xeon).", "single points in VASP (r²SCAN, r²SCAN+rVV10, PBEsol, RPBE), 2 runs (112 to 113 atoms): 294 to 559 s each on 32 vCPUs (AMD EPYC).", "single points of a free atom or molecule in VASP, in several spin states (r²SCAN, r²SCAN+rVV10, PBEsol, RPBE) (1 atoms): 41 s on 16 vCPUs (AMD EPYC).", "r²SCAN single point in VASP, with Bader's charges by critic2 (113 atoms): 218 s on 32 vCPUs (AMD EPYC).", "single points in VASP (r²SCAN, HSE06), 2 runs (112 to 113 atoms): 895 to 1,864 s each on 32 vCPUs (AMD EPYC).", "single points of a free atom or molecule in VASP, in several spin states (r²SCAN, HSE06) (1 atoms): 42 s on 16 vCPUs (Intel Xeon)."]}